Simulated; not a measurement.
{"formula": "CaTiO3", "space_group": "Pm-3m", "property": "relaxed structure and ground state", "method": {"name": "PBEsol", "program": "VASP 6.6.1", "in_general": "The crystal is relaxed with density functional theory in VASP, a plane-wave PAW code, using PBEsol, a GGA functional, with spin. DFT starts from a learned potential's guess (PET-MAD or PET-OMat) where that lies near the starting structure, and from the starting structure too where the guess goes far. A few collinear magnetic orders are tried wherever a moment survives, and the relaxation keeps the starting symmetry unless such an order lowers it. All this is at 0 K, for perfectly ordered crystals, without zero-point energy, spin–orbit coupling, a Hubbard U or long-range dispersion forces. VASP gives the energies, forces and stresses, and our own optimiser moves the atoms and the cell, with the stress corrected for the finite cutoff."}, "structure": {"cell": {"a": 3.841}, "sites": [["Ca", "1a", 0, 0, 0], ["Ti", "1b", 0.5, 0.5, 0.5], ["O", "3c", 0, 0.5, 0.5]], "relaxed_in": "PBEsol", "starting_structure": "a calculated one from the Materials Project", "before_relaxation": {"space_group": "Pm-3m", "cell": {"a": 3.889}, "sites": [["Ca", "1a", 0, 0, 0], ["Ti", "1b", 0.5, 0.5, 0.5], ["O", "3c", 0, 0.5, 0.5]]}}, "values": {"volume_Å3_per_atom": 11.33, "density_g_per_cm3": 3.98, "formation_energy_eV_per_atom": -3.19, "band_gap_eV": 1.88, "least_direct_gap_eV": 2.33, "magnetic_order": "none"}, "notes_on_the_results": {"notes": ["Relaxed CaTiO₃: space group Pm-3m, 5 atoms in the primitive cell, 11.33 Å³ per atom, 3.98 g/cm³", "Neighbours: Ca has 12 O at 2.72 Å [CaO₁₂ cuboctahedron]. Ti has 6 O at 1.92 Å [TiO₆ octahedron]. O has 2 Ti at 1.92 Å (180° apart) and 4 Ca at 2.72 Å. The shortest Ca–Ti distance is 3.33 Å, Ca–Ca 3.84 Å and Ti–Ti 3.84 Å.", "Formation energy: −3.190 eV per atom, from fcc Ca (space group Fm-3m), ω-Ti (space group P6/mmm; PBEsol puts this form 14 meV per atom lower than hcp Ti) and O₂ molecules.", "Magnetism: no moments survive from a start with parallel spins.", "Band gap (PBEsol): 1.88 eV, indirect, from R to Γ. The least direct gap is 2.33 eV, at Γ."], "on_the_method": {"caveats": ["At room temperature the crystal is orthorhombic, so a measurement may be of that form and not of this one."]}}, "run_times": {"this_calculation": ["VASP, PBEsol single point, 2 runs (5 atoms): 14 s (500 k-points) and 15 s (5×5×5 k-mesh, spin-polarised, light settings) on 16 vCPUs (AMD EPYC).", "The learned potential PET-OMat, finite-difference Hessian to precondition DFT's relaxation (5 atoms): 8 s on 4 vCPUs (AMD EPYC).", "VASP, PBEsol relaxation (5 atoms, 5×5×5 k-mesh, 3 steps): 14 s on 16 vCPUs (Intel Xeon).", "VASP, PBEsol single point with band energies (5 atoms, 256 k-points, bands at 89 k-points): 23 s on 16 vCPUs (AMD EPYC).", "Together these used 18 vCPU-minutes."]}}